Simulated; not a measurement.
{"formula": "Cs2HgSe2", "space_group": "Pbam", "property": "relaxed structure and ground state", "method": {"name": "rVV10", "program": "VASP 6.6.1", "in_general": "The crystal is relaxed with density functional theory in VASP, a plane-wave PAW code, using rVV10, a nonlocal van der Waals functional, with spin. DFT starts from a learned potential's guess (PET-MAD or PET-OMat) where that lies near the starting structure, and from the starting structure too where the guess goes far. A few collinear magnetic orders are tried wherever a moment survives, and the relaxation keeps the starting symmetry unless such an order lowers it. All this is at 0 K, for perfectly ordered crystals, without zero-point energy, spin–orbit coupling or a Hubbard U. VASP gives the energies, forces and stresses, and our own optimiser moves the atoms and the cell, with the stress corrected for the finite cutoff."}, "values": {"volume_Å3_per_atom": 40.72, "density_g_per_cm3": 5.09, "formation_energy_eV_per_atom": -0.892, "band_gap_eV": 1.6, "least_direct_gap_eV": 1.62, "magnetic_order": "none"}, "structure": {"cell": {"a": 8.298, "b": 10.285, "c": 4.772}, "sites": [["Cs", "4g", 0.108, 0.3307, 0], ["Hg", "2b", 0, 0, 0.5], ["Se", "4h", 0.2237, 0.5942, 0.5]], "relaxed_in": "rVV10", "starting_structure": "a measured one from the Crystallography Open Database", "before_relaxation": {"space_group": "Pbam", "cell": {"a": 8.185, "b": 10.33, "c": 4.711}, "sites": [["Cs", "4g", 0.1078, 0.3331, 0], ["Hg", "2b", 0, 0, 0.5], ["Se", "4h", 0.2302, 0.5944, 0.5]]}}, "measured": ["Measured at 100 K: a = 8.185 Å, b = 10.330 Å and c = 4.711 Å (Donsbach and Dehnen, Inorganic Chemistry Frontiers, 2016; COD 4349600). The relaxed volume is 2.2% larger. In the measured cell, the relaxed fractional coordinates put every atom within 0.06 Å of its measured place."], "notes_on_the_results": {"notes": ["Relaxed Cs₂HgSe₂: space group Pbam, 10 atoms in the primitive cell, 40.72 Å³ per atom, 5.09 g/cm³", "Neighbours: Cs has 6 Se (2 at 3.68, 2 at 3.72 and 2 at 3.74 Å) [distorted CsSe₆ trigonal prism]. Hg has 2 Se at 2.49 Å (180° apart). Se has 1 Hg at 2.49 Å and 6 Cs (2 at 3.68, 2 at 3.72 and 2 at 3.74 Å). The shortest Cs–Cs distance is 3.92 Å.", "Formation energy: −0.892 eV per atom, from bcc Cs (space group Im-3m), bcc Hg (space group Im-3m; rVV10 puts this form 18 meV per atom lower than α-Hg) and trigonal Se (space group P3_121).", "Magnetism: no moments survive from a start with parallel spins.", "Band gap (rVV10): 1.60 eV, indirect, from a point near k = (0.33, 0, 0) to Γ. At their nearest, the two edges' k-points lie 0.25 Å⁻¹ apart. The least direct gap is 1.62 eV, at Γ. Here k is in the reciprocal axes of the conventional cell."]}, "run_times": {"this_calculation": ["VASP, rVV10 single point (10 atoms, 12 k-points, spin-polarised, light settings): 73 s on 16 vCPUs (Intel Xeon).", "The learned potential PET-OMat, finite-difference Hessian to precondition DFT's relaxation, 2 runs (10 atoms): 8 s each on 4 vCPUs (AMD EPYC).", "VASP, rVV10 relaxation, 2 runs (10 atoms): 3.0 min (12 k-points, 4 steps) and 4.4 min (60 k-points, 3 steps) on 16 vCPUs.", "VASP, rVV10 single point with band energies (10 atoms, 45 k-points, bands at 87 k-points): 3.5 min on 16 vCPUs (AMD EPYC).", "Together these used 3.2 vCPU-hours."]}}